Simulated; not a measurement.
{"formula": "CdSeO4·H2O", "space_group": "P2_1/c", "property": "lattice thermal conductivity", "of": {"temperature_K": 300}, "method": {"name": "the phonons' Boltzmann equation with three-phonon, four-phonon and isotope scattering, and wave-like tunnelling between branches, on forces from r²SCAN", "program": "The DFT code, and phono3py 4.13, with our own scripts for the force constants, the four-phonon rates and the isotopes' scattering", "known_error": "In our test of r²SCAN near 300 K on 44 crystals that are bonded in three dimensions, it lay typically 13% above single crystals' measured values and 50% above polycrystals', and one in ten was off by a factor of 2. None of those was a metal or a magnet, or held hydrogen. Our first tests had four-phonon rates from the quartic constants alone. With this record's method, on r²SCAN's or r²SCAN+rVV10's forces from the DFT code, 68 crystals' conductivities near 300 K lay a median of 12% above their measured values, and missed them by a factor of 1.3 on average. Most of those have no molecular ion."}, "notes": ["The conductivity is a mean over directions, for the perfect lattice as it is at 0 K, whether or not that survives to this temperature.", "The force constants were fitted to the forces in 70 randomly displaced supercells, with Born charges found by perturbation theory with r²SCAN.", "The strongest bonds set the cubic forces' share, which says little of a loosely held atom.", "The carriers' medians are weighted by the heat that each mode carries, and that of the free path needn't be the product of the other two. These medians follow whichever modes still carry the heat, so more scattering can raise them.", "Branches are counted from the lowest at each wavevector.", "The phonons' mesh has 125 wavevectors, and a listed mode's share of the heat is that of all its equivalent wavevectors together. The modes nearest Γ also stand for the longer waves that the mesh misses, so their shares, and those of the lowest frequencies, depend on the mesh.", "Tunnelling between branches is in the conductivity, and is left out of the shares of the heat and of the medians.", "Hydrogen's zero-point motion is large, and its effect on the force constants is left out. In our test, r²SCAN gave LiH 1.5 times its measured conductivity, and NaH 3 times a pressed pellet's.", "Wavevectors q are in the reciprocal axes of the conventional cell.", "The remaining notes are on the crystal's structure and ground state.", "The gap in r²SCAN is typically 20 to 30% too narrow, by our tests."], "values": {"conductivity_W_per_m_K": 1.6, "conductivity_by_axis_W_per_m_K": {"a": 1.5, "b": 1.6, "c": 1.2}, "principal_conductivities_W_per_m_K": [1.1, 1.6, 2.0], "isotopically_pure_conductivity_W_per_m_K": 1.6, "conductivity_in_100_nm_grains_W_per_m_K": 1.3, "conductivity_by_axis_within_one_100_nm_grain_W_per_m_K": {"a": 1.2, "b": 1.4, "c": 1.0}, "frequency_below_which_heat_is_carried_in_100_nm_grains_cm-1": {"50%": 40, "90%": 113}, "percent_of_heat_by_the_lowest_three_branches_in_100_nm_grains": 67, "lattice_thermal_diffusivity_mm2_per_s": 0.7, "isochoric_heat_capacity_MJ_per_m3_K": 2.26, "heat_carriers": {"median_free_path_nm": 17, "median_speed_km_per_s": 1.8, "median_lifetime_ps": 8.7, "percent_of_heat_capacity_that_carries_half_the_heat": 0.7}, "frequency_below_which_heat_is_carried_cm-1": {"50%": 36, "90%": 91}, "percent_of_heat_by_frequency_cm-1": {"0 to 20": 8, "20 to 40": 49, "40 to 60": 20, "60 to 80": 10, "80 to 100": 4, "100 to 120": 1, "120 to 140": 1, "140 to 160": 1, "over 160": 5}, "percent_of_heat_by_branch": {"1": 24, "2": 30, "3": 19, "4": 3, "5": 2, "6": 2, "7 to 108": 20}, "modes_that_carry_the_most_heat": [{"branch": 3, "at": "q = (0, 0, 1/5)", "equivalent_wavevectors": 2, "frequency_cm-1": 36, "speed_km_per_s": 3.9, "lifetime_ps": 15, "percent_of_heat": 5.2}, {"branch": 2, "at": "q = (1/5, 1/5, −1/5)", "equivalent_wavevectors": 4, "frequency_cm-1": 30, "speed_km_per_s": 3.1, "lifetime_ps": 13, "percent_of_heat": 5.0}, {"branch": 2, "at": "q = (0, 1/5, 1/5)", "equivalent_wavevectors": 4, "frequency_cm-1": 30, "speed_km_per_s": 2.8, "lifetime_ps": 12, "percent_of_heat": 3.4}, {"branch": 2, "at": "q = (0, 1/5, 0)", "equivalent_wavevectors": 2, "frequency_cm-1": 22, "speed_km_per_s": 2.4, "lifetime_ps": 25, "percent_of_heat": 3.2}, {"branch": 2, "at": "q = (0, 0, 1/5)", "equivalent_wavevectors": 2, "frequency_cm-1": 23, "speed_km_per_s": 2.4, "lifetime_ps": 24, "percent_of_heat": 3.0}, {"branch": 3, "at": "q = (1/5, 0, −1/5)", "equivalent_wavevectors": 2, "frequency_cm-1": 27, "speed_km_per_s": 3.1, "lifetime_ps": 12, "percent_of_heat": 2.6}, {"branch": 1, "at": "q = (0, 1/5, 0)", "equivalent_wavevectors": 2, "frequency_cm-1": 15, "speed_km_per_s": 1.9, "lifetime_ps": 32, "percent_of_heat": 2.6}, {"branch": 3, "at": "q = (0, 1/5, 0)", "equivalent_wavevectors": 2, "frequency_cm-1": 34, "speed_km_per_s": 3.4, "lifetime_ps": 10, "percent_of_heat": 2.5}], "heat_capacity_weighted_anharmonic_linewidth_percent_of_frequency": 3.3, "cubic_forces_at_classical_thermal_displacements_percent_of_harmonic": 18, "four_phonon_percent_of_heat_carrying_phonons_scattering": 12, "tunnelling_percent_of_conductivity": 19}, "structure": {"cell": {"a": 7.69, "b": 7.693, "c": 8.229, "beta": 120.88}, "sites": [["Cd", "4e", 0.208, 0.237, 0.2586], ["H", "4e", 0.1998, -0.0119, 0.5156], ["H", "4e", 0.4159, 0.0703, 0.6157], ["Se", "4e", 0.2627, 0.6161, 0.5174], ["O", "4e", 0.1092, 0.7246, 1.0012], ["O", "4e", 0.1174, 0.0105, 0.8358], ["O", "4e", 0.2704, 0.101, 0.5406], ["O", "4e", 0.343, 0.5065, 0.7169], ["O", "4e", 0.4576, 0.6958, 0.5142]], "relaxed_in": "r²SCAN", "starting_structure": "a measured one from the Crystallography Open Database"}, "ground_state": {"method": "r²SCAN", "program": "dft", "energy_above_hull_meV_per_atom": 0, "magnetic_order": "none"}, "notes_on_the_results": {"notes": ["The isotopes' scattering is by Tamura's formula, with each atom's density of modes from our own sum over 9,259 wavevectors, in place of phono3py's widths.", "The four-phonon rates are our own sum of the golden rule. Beside the quartic constants, their amplitude has the cubic ones in second order, which cancel much of the quartic term where stiff bonds swing.", "Resonances, which the three-phonon rates already count, are subtracted from the four-phonon ones, and a rate that then falls below zero is set to zero.", "The direction of the lowest principal value lies 20° from c.", "The mean conductivity may not be converged, since in the relaxation-time approximation it changes by 10% between a coarser mesh of phonons and this one.", "The conductivity would be 12% higher without four-phonon scattering, and unchanged in the relaxation-time approximation.", "Our own correction for the longest sound waves, which phono3py's mesh samples poorly, gives 16% of the conductivity.", "The grains' walls are taken to scatter every phonon. The conductivity in grains includes 0.31 W/(m K) of tunnelling, which was calculated again with the walls' scattering added to the modes' widths. The values by axis within one grain include tunnelling.", "Tunnelling isn't calculated again for the mean values without four-phonon scattering and with one isotope of each element, but is held at 0.31 W/(m K).", "By the fitted force constants, the lowest optical mode at Γ is 53 cm⁻¹, with 92% of its kinetic energy on Cd; and the lowest mode of the waves that double the cell, at q = (1/2, 0, 0), is 27 cm⁻¹, moving the atoms mostly along b, with 50% of its kinetic energy on Cd, 26% on Se and 24% on O. Under 40 cm⁻¹ the fit can be off by tens of cm⁻¹, and can hide a weak instability. A mode can be low because its atoms are heavy, so these shares needn't show which atom is held most loosely.", "A separate calculation of its harmonic spectrum, by frozen waves, found no imaginary mode at its own wavevectors."]}, "run_times": {"this_property": ["Drawing of randomly displaced supercells: 4 s on 4 vCPUs (Intel Xeon).", "r²SCAN single point, 74 runs: from 11 s (108 atoms, 4 k-points) to 94 s (180 atoms, 6 k-points) on 16 vCPUs, summing to 42 min.", "r²SCAN DFPT permittivity and Born charges with their ground state (36 atoms, 3×3×3 k-mesh, further k-points of its own for the field's response): 65 s on 16 vCPUs (Intel Xeon).", "phono3py and our own script, phonon Boltzmann transport with three-phonon scattering and randomly sampled four-phonon processes, after a fit of force constants to given forces (36 atoms, 125 three-phonon q-points): 42 min on 16 vCPUs (AMD EPYC).", "Together these used 23 vCPU-hours."]}}